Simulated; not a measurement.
{"formula": "Tl4HgBr6", "space_group": "P4/mnc", "property": "relaxed structure and formation energy", "method": {"name": "r²SCAN+rVV10", "program": "our DFT code", "known_error": "On compounds with a large volume per atom in our tests, it missed measured formation enthalpies by 0.06 eV per atom and volumes by 1.7% on average. Its competing phases and elements may have used any of our builds. Put on one zero, their energies agreed within 0.13 meV per atom in nine of ten, but about one magnetic run in fifty ended in another state."}, "notes": ["A learned potential took the relaxation's first steps, and DFT finished it. No distortion of lower symmetry was looked for, except any that an order of spins or orbitals brings, so the crystal may be unstable against one.", "The values with spin–orbit coupling rest on a further run, with no atom moved. All the others leave it out. In our tests on six compounds, our DFT code and VASP differed by 0.01 eV per atom on average in the coupling's effect on the formation energy.", "The hull is built from a list of measured and predicted phases of these elements, in the same method. Most of those were relaxed by a learned potential and then loosely by DFT, which in a few left the potential's cell as it was.", "Without spin–orbit coupling, which lowers free atoms of Tl, Pb, Bi and Po, the cohesive energy is too high.", "A label such as Br1 counts that element's sites, in the structure's order.", "The formation energy is relative to hcp Tl, solid Hg and solid Br₂.", "Our list of phases has no other structure of this formula, so none was compared.", "Without spin–orbit coupling, the gap in r²SCAN+rVV10 of a halide of Tl or Pb is typically about 10% too narrow."], "structure": {"cell": {"a": 8.805, "c": 8.795}, "sites": [["Tl", "8g", 0.1457, 0.6457, 0.25], ["Hg", "2a", 0, 0, 0], ["Br", "4e", 0, 0, 0.2899], ["Br", "8h", 0.1443, 0.3199, 0]], "relaxed_in": "r²SCAN+rVV10", "before_relaxation": {"source": "a measured one from the Crystallography Open Database", "space_group": "P4/mnc", "cell": {"a": 8.978, "c": 8.812}, "sites": [["Tl", "8g", 0.1478, 0.6478, 0.25], ["Hg", "2a", 0, 0, 0], ["Br", "4e", 0, 0, 0.288], ["Br", "8h", 0.1394, 0.3178, 0]]}}, "values": {"formation_energy_eV_per_atom": -0.864, "energy_above_hull_meV_per_atom": 0, "cohesive_energy_eV_per_atom": 2.6, "band_gap_eV": 1.93, "gap_is_direct": true, "least_direct_gap_eV": 1.93, "density_g_per_cm3": 7.29, "volume_Å3_per_atom": 30.99, "magnetic_order": "none", "formation_energy_with_spin_orbit_eV_per_atom": -0.8, "band_gap_with_spin_orbit_eV": 1.92, "least_direct_gap_with_spin_orbit_eV": 1.92, "dimensions_of_bonding": 3, "is_polar": false, "nearest_neighbours_Å": {"Hg–Br": 2.55, "Tl–Br": 3.26}, "neighbours": {"Tl": "8 Br at 3.26 to 3.61 Å and 1 Tl at 3.63 Å", "Hg": "6 Br (2 at 2.55 and 4 at 3.09 Å, the nearest two 180° apart)", "Br1": "1 Hg at 2.55 Å and 4 Tl at 3.39 Å", "Br2": "1 Hg at 3.09 Å and 6 Tl (2 at 3.26, 2 at 3.38 and 2 at 3.61 Å)"}, "lowest_mixture_of_other_formulas": [{"formula": "TlBr", "space_group": "Pm-3m", "share_of_atoms": 0.545, "formation_energy_eV_per_atom": -0.954, "structure_is_from": "the Materials Project"}, {"formula": "TlHgBr3", "space_group": "Pnma", "share_of_atoms": 0.455, "formation_energy_eV_per_atom": -0.725, "structure_is_by_analogy": true}], "energy_above_that_mixture_meV_per_atom": -14}, "measured": ["Measured at an unlisted temperature: a = 8.978 Å and c = 8.812 Å (Brodersen et al., Zeitschrift für anorganische und allgemeine Chemie 401, 217, 1973; COD 1525715). The relaxed volume is 4.0% smaller. In the measured cell, the relaxed fractional coordinates put every atom within 0.05 Å of its measured place.", "Measured: volume 32.29 Å³/atom (diffraction)."], "notes_on_the_results": {"notes": ["Through its 8 Br, Tl shares faces with 7 Tl and 2 Hg, edges with 2 Tl, and corners with 10 Tl and 2 Hg. Through its 6 Br, Hg shares faces with 8 Tl, and corners with 8 Tl.", "The relaxed crystal is itself among the listed phases, one from the Materials Project, and the Materials Project or the COD lists a sample in its space group.", "No moments survive from a start with parallel spins.", "The band gap is direct, at Γ."]}, "run_times": {"relaxation_and_ground_state": ["Our DFT code, r²SCAN+rVV10 single point (22 atoms, 3×3×3 k-mesh, spin-polarised): 9 s on 16 vCPUs (AMD EPYC).", "Our DFT code, r²SCAN+rVV10 single point (22 atoms, 3×3×3 k-mesh): 21 s on 4 vCPUs (AMD EPYC).", "Our DFT code, r²SCAN+rVV10 relaxation, 2 runs (22 atoms): 12 s (54 k-points, 2 steps) and 16 s (3×3×3 k-mesh, 8 steps) on 16 vCPUs (AMD EPYC).", "Our DFT code, r²SCAN+rVV10 single point with band energies, 2 runs (22 atoms, 3×3×3 k-mesh): 12 s (bands at 5 k-points) and 17 s (bands at 52 k-points) on 16 vCPUs (AMD EPYC).", "Our DFT code, r²SCAN+rVV10+SOC single point with band energies (22 atoms, 3×3×3 k-mesh, bands at 10 k-points): 28 s on 16 vCPUs (AMD EPYC).", "Together these used 26 vCPU-minutes."]}}